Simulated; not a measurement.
{"formula": "La2Zr2O7", "space_group": "Fd-3m", "property": "shifts of the vibrations at Γ with pressure", "method": {"name": "harmonic modes at Γ, from force constants by perturbation theory in r²SCAN, in cells with 2% less and more volume, with the shape and atoms relaxed", "program": "The DFT code, with our own scripts for the modes and their slopes", "known_error": "In our tests on 14 insulators without moments, half of 62 measured slopes, all under 10 cm⁻¹ per GPa, were met within 0.4, and nine in ten within 1.1."}, "notes": ["A Grüneisen parameter is −d ln ν/d ln V, and a slope is that times the frequency over the bulk modulus, both at zero pressure and 0 K.", "In our tests, two codes' Grüneisen parameters differed by up to 0.15 for lines above 170 cm⁻¹, and mostly by up to 0.4 for those from 90 to 150, and none under 90 was compared. For a line near 90 cm⁻¹ that pressure softens fast, they were −5.9 and −4.4.", "Polar modes are taken at their transverse frequencies.", "The remaining notes are on the crystal's structure and ground state.", "The gap in r²SCAN is typically 20 to 30% too narrow, by our tests."], "caution": "The crystal's structure or ground state is in some doubt; see the notes after the results.", "values": {"highest_mode_slope_cm-1_per_GPa": 4.9, "highest_mode_gruneisen_parameter": 1.12, "least_gruneisen_parameter_of_modes_from_50_cm-1": 0.5, "modes": [{"frequency_cm-1": 54, "symmetry": "T2u", "allowed_in": "neither Raman nor infrared", "gruneisen_parameter": 10.4, "slope_cm-1_per_GPa": 3.3, "kinetic_energy_and_motion": "La 99%"}, {"frequency_cm-1": 93, "symmetry": "Eu", "allowed_in": "neither Raman nor infrared", "gruneisen_parameter": 2.6, "slope_cm-1_per_GPa": 1.4, "kinetic_energy_and_motion": "La 85%"}, {"frequency_cm-1": 98, "symmetry": "T1u", "allowed_in": "infrared", "gruneisen_parameter": 3.5, "slope_cm-1_per_GPa": 2.0, "kinetic_energy_and_motion": "Zr 47%, La 41%"}, {"frequency_cm-1": 133, "symmetry": "T1u", "allowed_in": "infrared", "gruneisen_parameter": 1.8, "slope_cm-1_per_GPa": 1.4, "kinetic_energy_and_motion": "La 85%"}, {"frequency_cm-1": 133, "symmetry": "T2u", "allowed_in": "neither Raman nor infrared", "gruneisen_parameter": 2.1, "slope_cm-1_per_GPa": 1.7, "kinetic_energy_and_motion": "Zr 94%"}, {"frequency_cm-1": 135, "symmetry": "Eu", "allowed_in": "neither Raman nor infrared", "gruneisen_parameter": 3.0, "slope_cm-1_per_GPa": 2.4, "kinetic_energy_and_motion": "O 68%, Zr 24%"}, {"frequency_cm-1": 192, "symmetry": "T1u", "allowed_in": "infrared", "gruneisen_parameter": 1.39, "slope_cm-1_per_GPa": 1.6, "kinetic_energy_and_motion": "Zr 49%, O 43%"}, {"frequency_cm-1": 223, "symmetry": "T1u", "allowed_in": "infrared", "gruneisen_parameter": 1.32, "slope_cm-1_per_GPa": 1.7, "kinetic_energy_and_motion": "O 97%"}, {"frequency_cm-1": 240, "symmetry": "T1g", "allowed_in": "neither Raman nor infrared", "gruneisen_parameter": 1.51, "slope_cm-1_per_GPa": 2.1, "kinetic_energy_and_motion": "O 100%"}, {"frequency_cm-1": 245, "symmetry": "A2u", "allowed_in": "neither Raman nor infrared", "gruneisen_parameter": 2.27, "slope_cm-1_per_GPa": 3.3, "kinetic_energy_and_motion": "La 64%, O 19%, Zr 18%"}, {"frequency_cm-1": 277, "symmetry": "T2u", "allowed_in": "neither Raman nor infrared", "gruneisen_parameter": 1.58, "slope_cm-1_per_GPa": 2.6, "kinetic_energy_and_motion": "O 96%"}, {"frequency_cm-1": 289, "symmetry": "A2u", "allowed_in": "neither Raman nor infrared", "gruneisen_parameter": 1.01, "slope_cm-1_per_GPa": 1.7, "kinetic_energy_and_motion": "Zr 74%, La 25%"}, {"frequency_cm-1": 293, "symmetry": "T2g", "allowed_in": "Raman", "gruneisen_parameter": 1.8, "slope_cm-1_per_GPa": 3.1, "kinetic_energy_and_motion": "O 100%"}, {"frequency_cm-1": 304, "symmetry": "Eg", "allowed_in": "Raman", "gruneisen_parameter": 1.88, "slope_cm-1_per_GPa": 3.4, "kinetic_energy_and_motion": "O 100%"}, {"frequency_cm-1": 318, "symmetry": "T1u", "allowed_in": "infrared", "gruneisen_parameter": 2.21, "slope_cm-1_per_GPa": 4.1, "kinetic_energy_and_motion": "Zr 46%, O 44%; stretches Zr–O"}, {"frequency_cm-1": 352, "symmetry": "T1u", "allowed_in": "infrared", "gruneisen_parameter": 1.97, "slope_cm-1_per_GPa": 4.1, "kinetic_energy_and_motion": "O 85%"}, {"frequency_cm-1": 355, "symmetry": "A2u", "allowed_in": "neither Raman nor infrared", "gruneisen_parameter": 0.5, "slope_cm-1_per_GPa": 1.1, "kinetic_energy_and_motion": "O 81%"}, {"frequency_cm-1": 374, "symmetry": "Eu", "allowed_in": "neither Raman nor infrared", "gruneisen_parameter": 1.26, "slope_cm-1_per_GPa": 2.8, "kinetic_energy_and_motion": "Zr 62%, O 31%; stretches Zr–O"}, {"frequency_cm-1": 382, "symmetry": "T2g", "allowed_in": "Raman", "gruneisen_parameter": 1.34, "slope_cm-1_per_GPa": 3.0, "kinetic_energy_and_motion": "O 100%"}, {"frequency_cm-1": 481, "symmetry": "T1u", "allowed_in": "infrared", "gruneisen_parameter": 1.45, "slope_cm-1_per_GPa": 4.1, "kinetic_energy_and_motion": "O 89%; stretches Zr–O"}, {"frequency_cm-1": 483, "symmetry": "A1g", "allowed_in": "Raman", "gruneisen_parameter": 1.07, "slope_cm-1_per_GPa": 3.1, "kinetic_energy_and_motion": "O 100%"}, {"frequency_cm-1": 508, "symmetry": "T2g", "allowed_in": "Raman", "gruneisen_parameter": 1.14, "slope_cm-1_per_GPa": 3.4, "kinetic_energy_and_motion": "O 100%"}, {"frequency_cm-1": 540, "symmetry": "T2u", "allowed_in": "neither Raman nor infrared", "gruneisen_parameter": 1.73, "slope_cm-1_per_GPa": 5.5, "kinetic_energy_and_motion": "O 99%; stretches Zr–O"}, {"frequency_cm-1": 543, "symmetry": "T1g", "allowed_in": "neither Raman nor infrared", "gruneisen_parameter": 1.72, "slope_cm-1_per_GPa": 5.5, "kinetic_energy_and_motion": "O 100%; stretches Zr–O"}, {"frequency_cm-1": 737, "symmetry": "T2g", "allowed_in": "Raman", "gruneisen_parameter": 1.12, "slope_cm-1_per_GPa": 4.9, "kinetic_energy_and_motion": "O 100%; stretches Zr–O"}], "bulk_modulus_GPa": 170}, "measured": ["Measured: bulk modulus 168 GPa (powder, synchrotron XRD in a diamond anvil cell).", "Measured: bulk modulus 171 GPa (pyrochlore, 298 K, value for fully dense material, ultrasonic pulse-echo)."], "structure": {"origin_choice": 2, "cell": {"a": 10.814}, "sites": [["La", "16c", 0, 0, 0], ["Zr", "16d", 0.5, 0.5, 0.5], ["O", "8a", 0.125, 0.125, 0.125], ["O", "48f", 0.4184, 0.125, 0.125]], "relaxed_in": "r²SCAN", "starting_structure": "a measured one from the Crystallography Open Database"}, "ground_state": {"method": "r²SCAN", "program": "dft", "energy_above_hull_meV_per_atom": 0, "magnetic_order": "none"}, "notes_on_the_results": {"notes": ["A separate calculation of its harmonic spectrum, by frozen waves, found no imaginary mode at its own wavevectors.", "The remaining notes are on the crystal's structure and ground state.", "Learned potentials relaxed some other structures of this formula and put them higher, and DFT didn't calculate them, so one may still be lower."]}, "run_times": {"this_property": ["r²SCAN relaxation in a fixed cell, 3 runs (22 atoms, 5×5×5 k-mesh): from 9 s to 14 s (both of those: 3 steps) on 16 vCPUs (AMD EPYC), summing to 35 s.", "r²SCAN DFPT Γ-point phonons with their ground state, 3 runs (22 atoms, 3×3×3 k-mesh): 1.7 to 2.1 min each on 16 vCPUs (AMD EPYC), summing to 5.9 min.", "Together these used 1.7 vCPU-hours."]}}